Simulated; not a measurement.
{"fragment": "CH3C(C)CH3", "formula": "C4H6", "face": "TaSi₂(10-12)", "about": "Part of a network of reactions for the thermal atomic layer deposition of TaSi2 on itself. The slab was cut from the crystal at rev-vdW-DF2's lattice (a = 4.800, c = 6.586 Å), and is 7.6 Å thick, with its lowest 52% of atoms held and Si outermost. In rev-vdW-DF2 it had the lowest surface energy of 24 endings of 6 low-index faces that aren't polar, each in its smallest cell, at chemical potentials midway between those of the film's equilibria with its two neighbouring solids. In rev-vdW-DF2's tests of this slab with Cl, CO and an adatom, a finer k-mesh than the energies' moved an energy of adsorption by up to 0.009 eV (0.6%), a wider cell (where the site was the same) by 0.01 eV (0.7%), and more held layers by 0.06 eV (3.8%), where the percentages are of those energies' mean size.", "method": "Plane-wave PAW DFT. rev-vdW-DF2 made the structures and vibrations, from starts that learned potentials proposed, and r²SCAN+rVV10, optB88-vdW and RPBE are single points on those structures. optB88-vdW is close kin to rev-vdW-DF2, so their agreement shows little, and RPBE has no dispersion, so it binds large fragments too weakly. A star marks what is adsorbed. Each fragment is alone in its cell on a clean face, where a film that grows is crowded and rough. Energies are electronic, with no zero-point energy unless they say so. The slab is Ta27Si60, with its lowest 45 atoms held, in a cell of 1.53 nm² by 25 Å, with a dipole correction. Its k-mesh is 2×2 shifted for structures and 3×3 shifted for energies, which are extrapolated from a Gaussian smearing of 0.2 eV. Each energy had a search for lower electronic states. rev-vdW-DF2's also tested for a magnet, and the other methods have spin only where it found one. Free molecules and solids were relaxed in rev-vdW-DF2 too, in cells and meshes of their own, and each method has one cutoff for them and the slab. Atoms count as bonded within 1.22 times the sum of their covalent radii plus 0.1 Å, and hollows of different stacking aren't told apart. Wavenumbers are with the slab held still, so by the reduced mass the stretch of a bond to one of its atoms is too low, by up to about half where that atom is much the lighter.", "search": "The learned potential PET-MAD relaxed 112 starts, which were made by docking it at random sites. It then tried 64 changes to the lowest. Another learned potential relaxed 144 more starts. DFT relaxed 5 of the proposed structures.", "known_errors": ["Against 9 binding energies of H, O and small molecules on Ru, Rh and Ir, derived from measurements, the mean absolute error was 0.33 eV (29% of the mean size) in rev-vdW-DF2, 0.49 (43%) in r²SCAN+rVV10, 0.33 (29%) in optB88-vdW and 0.29 (25%) in RPBE. In rev-vdW-DF2, all of them were too strong. RPBE's error is mostly that of NH₃ and two alkanes, which it binds too weakly or not at all. In rev-vdW-DF2, 7 differences between them of over 0.2 eV (0.61 on average) were 25% off, and 100% had the right sign. So rev-vdW-DF2 missed our pass mark (0.2 eV and 25%, with differences under 50% off and 85% right in sign). Trends between faces are barely tested. No measured case had a halogen, a precursor or a large ligand, or was on Mo or a compound.", "A random 75 early fragments were searched again, about three times as hard and from another seed. In rev-vdW-DF2 that found a state over 0.1 eV lower (3% of a mean formation energy) in 6 of them, by at most 0.8 eV. The larger ones among them had had about 50 to 65 starts on PET-MAD, where later ones have 112."], "formation_energy_eV": {"reaction": "4 CH4(g) → CH3C(C)CH3* + 5 H2(g)", "rev-vdW-DF2": 2.88, "r²SCAN+rVV10": 3.31, "optB88-vdW": 2.82, "RPBE": 4.23, "range": "1.41 eV, 43% of their mean size (0.49 eV without RPBE)", "signs": "agree"}, "in_rev-vdW-DF2": {"bonded": "C to 2 Si and 1 Ta; C to 1 Si", "bonds_to_the_slab_Å": {"C1–Si(s)": [1.86, 1.93], "C1–Ta(s)": [2.31], "C2–Si(s)": [2.02]}, "own_bonds_Å": {"C1–C2": 1.52, "C2–C3": 1.53, "C2–C7": 1.52}, "bader_charge_e": -2.05, "bader_charges_e": {"C1": -1.66, "C2": -0.41, "C3": 0.02, "C7": 0.02}, "work_function_eV": {"clean": 4.94, "with_it": 4.72}, "d_band_centre_of_the_bonded_atoms_when_clean_eV": 0.57, "largest_move_of_a_slab_atom_Å": 0.4, "wavenumbers_cm-1": "101 156 177 239 252 271 313 359 430 514 649 807 924 964 977 1055 1134 1171 1340 1359 1418 1422 1435 1443 2902 2905 2973 2975 2998 3003", "poses_and_their_eV_above_it_on_the_structures_mesh": [["C to 2 Si and 1 Ta; C to 1 Si", 0.0], ["C to 1 Si and 2 Ta; C to 1 Ta", 0.12], ["C to 2 Si and 1 Ta", 0.13], ["C to 1 Si and 2 Ta", 0.19], ["C to 2 Si and 1 Ta", 0.19]], "structure_Å": "C1 0.00 0.00 0.28; C2 0.77 -0.86 1.27; C3 1.73 -0.07 2.15; H4 2.36 -0.74 2.76; H5 1.15 0.57 2.85; H6 2.39 0.59 1.57; C7 -0.08 -1.79 2.13; H8 -0.71 -1.20 2.81; H9 -0.74 -2.43 1.52; H10 0.56 -2.45 2.73; Ta(s) 1.16 0.49 -1.66; Si(s) -1.45 -0.70 -0.66; Si(s) -0.35 1.89 0.13; Si(s) 1.80 -1.71 -0.25"}, "run_times": ["a search for a fragment's poses with the learned potential PET-MAD (97 atoms): 767 s on 16 vCPUs (Intel Xeon).", "relaxations with a learned potential, and not DFT (97 atoms): 18 s on one shared H100.", "rev-vdW-DF2 relaxation of a slab, 6 runs (87 to 97 atoms): 36 to 473 s each on 16 vCPUs (AMD EPYC, Intel Xeon).", "rev-vdW-DF2 single point on a slab, with a search for lower electronic states, 3 runs (87 to 97 atoms): 24 to 328 s each on 16 vCPUs (AMD EPYC).", "r²SCAN+rVV10 single point on a slab, with a search for lower electronic states, 2 runs (87 to 97 atoms): 135 to 203 s each on 16 vCPUs (AMD EPYC).", "optB88-vdW single point on a slab, with a search for lower electronic states, 2 runs (87 to 97 atoms): 43 to 69 s each on 16 vCPUs (AMD EPYC).", "RPBE single point on a slab, with a search for lower electronic states, 2 runs (87 to 97 atoms): 48 to 60 s each on 16 vCPUs (AMD EPYC).", "rev-vdW-DF2 force constants of an adsorbate by finite differences in the DFT code, 2 runs (97 atoms): 603 to 1,054 s each on 16 vCPUs (AMD EPYC, Intel Xeon)."]}